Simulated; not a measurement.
{"formula": "BaPdTe", "space_group": "I4_1md", "property": "infrared spectrum", "method": {"name": "r²SCAN+rVV10, from the harmonic vibrations at Γ and the Born charges, with the response to a field in r²SCAN", "program": "dft", "known_error": "In our tests of r²SCAN on 200 measured infrared and Raman lines of 41 crystals, half of the frequencies were within 1.6% and nine in ten within 7%, soft ones worst, but no intensity was compared with a measurement."}, "notes": ["By symmetry, the optical modes are 3B1, seen in Raman spectra alone; and 2A1 + 5E, seen in both Raman and infrared spectra.", "Only a few kinds of bond are examined in naming a mode's motion, so it may also stretch others.", "The lines are at their harmonic, transverse frequencies. Stability away from Γ wasn't calculated. Intensities are areas, averaged over directions and for a mole of the formula as it's written. A relative one has the largest as 100, and is null where symmetry forbids the line. Brackets give the direction of the field that is absorbed. Only the main shares of the kinetic energy are given.", "The values leave out spin–orbit coupling.", "The remaining notes are on the crystal's structure and ground state.", "Without spin–orbit coupling, a narrow gap in r²SCAN+rVV10 of a compound of Sb, Te, Hg or Tl can be too wide as well as too narrow."], "values": {"infrared_active_lines": 7, "strongest_line_cm-1": 102, "its_intensity_km_per_mol": 169, "total_intensity_km_per_mol": 269, "highest_polar_longitudinal_frequency_cm-1": 162, "lines": [{"frequency_cm-1": 49, "symmetry": "E (⊥ c)", "relative_intensity": 5, "raman_active": true, "kinetic_energy": "Te 48%, Ba 30%, Pd 22%"}, {"frequency_cm-1": 66, "symmetry": "E (⊥ c)", "relative_intensity": 2, "raman_active": true, "kinetic_energy": "Pd 89%"}, {"frequency_cm-1": 84, "symmetry": "E (⊥ c)", "relative_intensity": 8, "raman_active": true, "kinetic_energy": "Ba 76%, Pd 16%"}, {"frequency_cm-1": 86, "symmetry": "A1 (∥ c)", "relative_intensity": 34, "raman_active": true, "kinetic_energy": "Ba 61%, Pd 29%"}, {"frequency_cm-1": 97, "symmetry": "B1", "relative_intensity": null, "raman_active": true, "kinetic_energy": "Ba 50%, Pd 35%, Te 15%"}, {"frequency_cm-1": 102, "symmetry": "E (⊥ c)", "relative_intensity": 100, "raman_active": true, "kinetic_energy": "Ba 51%, Te 45%"}, {"frequency_cm-1": 106, "symmetry": "B1", "relative_intensity": null, "raman_active": true, "kinetic_energy": "Pd 53%, Ba 46%"}, {"frequency_cm-1": 152, "symmetry": "A1 (∥ c)", "relative_intensity": 6, "raman_active": true, "kinetic_energy": "Te 56%, Pd 42%", "motion": "stretches Pd–Te"}, {"frequency_cm-1": 155, "symmetry": "B1", "relative_intensity": null, "raman_active": true, "kinetic_energy": "Te 83%", "motion": "stretches Pd–Te"}, {"frequency_cm-1": 161, "symmetry": "E (⊥ c)", "relative_intensity": 4, "raman_active": true, "kinetic_energy": "Te 58%, Pd 40%", "motion": "stretches Pd–Te"}]}, "structure": {"cell": {"a": 4.625, "c": 16.292}, "sites": [["Ba", "4a", 0, 0, 0], ["Pd", "4a", 0, 0, 0.4178], ["Te", "4a", 0, 0, 0.584]], "relaxed_in": "r²SCAN+rVV10", "starting_structure": "a calculated one from the Alexandria database"}, "ground_state": {"method": "r²SCAN+rVV10", "program": "dft", "energy_above_hull_meV_per_atom": 60, "magnetic_order": "none"}, "notes_on_the_results": {"notes": ["The Born charges, as means over directions and each element's atoms, are 2.77 for Ba, −0.95 for Pd and −1.82 for Te. A line's dipole needn't follow from the mean Born charges, since their principal values run from −1.45 to −0.65 for Pd.", "The remaining notes are on the crystal's structure and ground state.", "Another structure of this formula, one from Alexandria in space group P6_3/mmc, lies 11 meV per atom below the crystal."]}, "run_times": {"this_property": ["r²SCAN+rVV10 finite-difference Γ-point phonons with their ground state (6 atoms, 243 k-points): 31 s on 16 vCPUs (AMD EPYC).", "r²SCAN DFPT permittivity and Born charges with their ground state (6 atoms, 243 k-points, further k-points of its own for the field's response): 34 s on 16 vCPUs (AMD EPYC).", "Together these used 17 vCPU-minutes."]}}